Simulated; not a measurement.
{"material": "amorphous SiO₂/largely crystalline HfO₂ with an oxide layer of 50% Ga and 50% Gd", "family": "dipole layers between amorphous silica and largely crystalline hafnia", "design": {"dopant": "Ga", "codopant": "Gd", "share": 50}, "added_cations_1e14_per_cm2": {"Ga": 3.63, "Gd": 3.63}, "method": "Learned potentials made this structure. NEP89 quenched the two films, and PET-MAD relaxed them, and then, with every mass set to 25 u, melted the middle of the stack at 5000 K, held it at 3200 K for 4.5 ps, cooled it to 1400 K in 9 ps and then to 100 K, and relaxed it. r²SCAN in VASP at 420 eV (PAW, Γ point, dipole correction) then relaxed it for up to 12 steps, towards 0.12 eV/Å. Atoms tagged 0 stayed where the potentials put them, and those tagged 2 moved as one body. A threshold shift is the vacuum step of a blank, which is the same stack with a layer of HfO₂, less this stack's. The learned potential is poor for open 4f shells, so it melted Y in place of Gd, and only the DFT relaxation tells the two apart. There Gd is trivalent, with its 4f electrons held in the core, so their levels are left out of the gap. Our DFT code has no PAW file of Eu, Gd or Yb with 4f in the core, so VASP calculated these cells. The undoped ones are our DFT code's.", "check_against_measurements": "This method missed its check: for six elements, differences between mean shifts were 0.32 V off, where 0.25 was allowed and predicting no change gives 0.44. That supports a large change's direction, and not its size. The other quantities are unchecked. No measured shift was compared for Ga. Measured with Gd alone, in other stacks: about −0.35 V from a cap of unknown dose, though +0.11 V without the gate's silicon overlayer (Caraveo-Frescas et al., Applied Physics Letters, 2012).", "limits": "There is no silicon channel, gate metal or fixed charge, and the layer was put at the interface by hand. The potentials have no explicit long-range electrostatics. PET-MAD's energies favour large dipoles more than r²SCAN's do, so it probably exaggerates differences between layers. The slab's free faces can set its gap. The melt's height is fixed by an assumed volume for each oxide, which the added thickness mostly repeats.", "note": "This is one small glass. Its step scatters from glass to glass by 0.6 to 1.2 V, depending on the layer, so only the mean of many is a prediction. A state's shares are of its weight inside VASP's PAW spheres, and another division would give other shares.", "zero_of_the_shifts": "The blank only adds HfO₂ to HfO₂, which should shift nothing, yet its vacuum step lies 0.26 ± 0.05 V from that of the stack with no layer, for an unknown cause. So the zero of these shifts is unsure by about that much, and those from the blank were mostly more negative than the measured ones. This layer's mean shift is negative from the blank and positive from the stack with no layer, so the calculation doesn't show which way it moves a threshold.", "threshold_shift_of_all_cells_V": {"mean": -0.247, "standard_error": 0.072, "cells": 127, "mean_from_the_stack_with_no_layer": 0.017}, "r2SCAN": {"vacuum_step_hafnia_less_silica_eV": -1.15, "slab_gap_eV": 4.258, "highest_filled_state_shares": {"O": 0.94, "Si": 0.0, "Hf": 0.06, "Ga": 0.0, "Gd": 0.0}, "lowest_empty_state_shares": {"O": 0.38, "Si": 0.05, "Hf": 0.18, "Ga": 0.23, "Gd": 0.16}, "threshold_shift_V": 0.416, "largest_force_left_eV_per_angstrom": 0.094, "dopants": {"Ga": {"effective_coordination_number": 3.77, "oxygen_bond_angstrom": 1.845, "share_of_its_oxygens_on_Si": 0.75, "share_of_its_oxygens_on_Hf": 0.31}, "Gd": {"effective_coordination_number": 5.14, "oxygen_bond_angstrom": 2.274, "share_of_its_oxygens_on_Si": 0.47, "share_of_its_oxygens_on_Hf": 0.74}}, "Si_O_Si_bridges": 38, "oxygens_on_one_Si": 20, "O_O_bonds": 0}, "structure_from_the_learned_potentials": {"cell_angstrom": [10.5, 10.5, 29.0], "elements": "O O Si O O O O O O O Si O O O Si Si O O Si Si O O Si Si O O Si O Si Si O Si Si Si Si Si O Si Si O Si O Si O O O O O Si O O O O O O Si O O O O O O O Si O O Si O O O O O O Hf Hf Hf O O O Hf O O O O O Hf O O O Hf Hf Hf O O O Hf O O O O O Hf O O O O O O O Hf O O O O Hf O Hf O O Hf Hf O O O Hf O O O O O Hf O Hf Hf Hf Hf O Hf O O O Hf O Hf O O O Ga O Gd Ga Gd O Ga O Gd O O O Gd Ga O O O", "tags": "10100010110100101111011010000011100011111111101011110000100000100001011122112221211122111112122221211212212122121111121221112222222111121112222111111111111111111111", "positions_angstrom": [[8.509, 8.678, 10.117], [10.096, 2.97, 6.098], [1.753, 9.529, 11.252], [10.276, 7.886, 8.221], [8.275, 9.634, 7.578], [0.673, 5.413, 7.34], [7.72, 3.817, 10.41], [6.567, 9.819, 5.433], [0.995, 5.95, 9.688], [6.468, 2.3, 12.204], [7.968, 6.648, 6.447], [6.703, 3.279, 14.715], [10.433, 0.871, 7.642], [6.603, 4.826, 8.439], [8.291, 7.507, 11.279], [10.237, 1.318, 6.088], [6.2, 4.914, 12.89], [4.368, 2.919, 13.691], [7.33, 1.099, 11.46], [1.15, 4.645, 10.616], [8.426, 7.992, 5.591], [10.493, 5.307, 18.097], [5.931, 3.366, 13.288], [3.906, 7.888, 7.997], [4.4, 6.927, 12.758], [9.047, 0.356, 5.463], [1.273, 0.52, 8.473], [5.052, 3.951, 6.617], [8.095, 9.594, 5.965], [8.754, 8.41, 8.53], [5.668, 5.718, 10.606], [5.71, 6.309, 12.132], [3.109, 2.519, 9.714], [2.573, 0.771, 5.934], [4.541, 2.48, 7.068], [5.128, 10.182, 6.098], [1.451, 7.988, 11.172], [0.619, 4.212, 13.569], [7.98, 10.464, 14.307], [9.426, 7.476, 12.398], [7.043, 5.193, 9.929], [6.864, 7.492, 12.08], [5.708, 5.954, 16.127], [2.595, 3.937, 10.356], [1.051, 5.235, 12.197], [2.347, 10.496, 7.369], [8.609, 1.596, 10.494], [4.578, 6.407, 7.848], [9.099, 3.104, 9.993], [10.461, 3.541, 10.782], [8.269, 6.174, 10.349], [6.278, 0.184, 10.637], [7.896, 7.128, 8.016], [5.435, 1.147, 6.78], [3.135, 2.264, 6.272], [9.962, 4.317, 7.06], [6.653, 9.687, 14.84], [4.354, 2.448, 8.675], [2.32, 7.533, 7.758], [6.473, 6.124, 6.09], [8.878, 5.3, 6.337], [1.109, 0.936, 5.253], [4.135, 8.671, 9.411], [0.96, 6.769, 8.233], [9.624, 3.639, 8.507], [4.681, 8.892, 6.983], [5.628, 5.337, 7.24], [1.78, 1.985, 8.969], [3.78, 10.468, 5.174], [1.038, 10.388, 12.5], [9.505, 4.265, 13.7], [1.264, 10.125, 9.805], [5.939, 5.652, 21.815], [7.194, 2.15, 23.397], [5.964, 5.671, 19.582], [3.448, 3.788, 18.459], [8.662, 5.654, 22.002], [5.94, 2.151, 21.815], [5.902, 0.401, 23.772], [0.827, 9.696, 14.407], [5.9, 7.407, 23.771], [0.94, 0.29, 16.092], [2.142, 9.554, 18.514], [7.909, 5.602, 18.995], [0.647, 3.903, 23.763], [9.779, 7.403, 22.29], [4.472, 9.463, 17.54], [7.27, 5.814, 15.729], [4.779, 4.122, 19.994], [3.341, 7.85, 18.413], [6.809, 2.239, 16.634], [7.196, 9.149, 23.397], [2.981, 10.205, 14.616], [3.415, 2.153, 22.011], [5.943, 9.148, 21.813], [9.777, 3.902, 22.289], [0.648, 0.402, 23.764], [2.604, 7.476, 16.49], [8.664, 9.152, 22.003], [2.067, 3.917, 19.955], [10.119, 2.187, 18.179], [4.526, 7.405, 22.301], [2.533, 3.926, 16.581], [8.344, 7.401, 23.82], [3.089, 3.903, 23.823], [1.995, 7.52, 19.936], [5.901, 3.905, 23.772], [7.294, 7.906, 17.804], [8.342, 3.903, 23.815], [1.939, 9.151, 23.397], [10.018, 3.849, 20.197], [0.647, 7.402, 23.764], [4.788, 7.258, 19.811], [8.192, 1.27, 15.261], [1.071, 5.68, 19.793], [5.303, 7.521, 15.949], [0.861, 2.214, 19.723], [0.69, 5.647, 21.807], [1.455, 7.861, 13.985], [1.94, 5.65, 23.395], [7.196, 5.653, 23.396], [8.569, 3.542, 16.497], [2.596, 1.908, 18.625], [7.076, 2.941, 18.471], [9.778, 0.403, 22.291], [3.412, 9.155, 22.011], [3.088, 0.403, 23.826], [3.413, 5.654, 22.009], [0.687, 2.15, 21.809], [8.344, 0.401, 23.818], [4.528, 0.403, 22.302], [10.451, 0.424, 20.186], [9.094, 7.159, 18.02], [0.6, 9.074, 19.689], [6.283, 9.181, 16.777], [4.529, 3.905, 22.3], [9.978, 7.268, 20.008], [1.337, 5.904, 16.491], [7.15, 0.402, 17.39], [0.689, 9.148, 21.809], [8.66, 2.152, 22.003], [1.941, 2.152, 23.395], [3.087, 7.403, 23.824], [8.827, 3.823, 18.471], [2.612, 5.752, 18.342], [7.967, 0.248, 12.706], [3.633, 1.521, 10.861], [8.216, 4.454, 14.945], [9.781, 9.09, 18.166], [9.491, 0.435, 16.991], [0.671, 7.078, 12.501], [3.68, 7.952, 14.455], [10.188, 7.028, 16.376], [4.597, 10.103, 10.449], [1.266, 5.18, 14.673], [2.897, 1.335, 12.943], [4.704, 2.364, 16.618], [3.316, 9.773, 11.747], [9.348, 9.647, 14.722], [2.951, 0.477, 16.966], [3.903, 3.622, 15.403], [1.39, 2.822, 13.406], [5.314, 5.368, 17.641], [4.61, 5.268, 15.154]]}, "structure_after_r2SCAN": {"cell_angstrom": [10.5, 10.5, 29.0], "elements": "O O Si O O O O O O O Si O O O Si Si O O Si Si O O Si Si O O Si O Si Si O Si Si Si Si Si O Si Si O Si O Si O O O O O Si O O O O O O Si O O O O O O O Si O O Si O O O O O O Hf Hf Hf O O O Hf O O O O O Hf O O O Hf Hf Hf O O O Hf O O O O O Hf O O O O O O O Hf O O O O Hf O Hf O O Hf Hf O O O Hf O O O O O Hf O Hf Hf Hf Hf O Hf O O O Hf O Hf O O O Ga O Gd Ga Gd O Ga O Gd O O O Gd Ga O O O", "tags": "10100010110100101111011010000011100011111111101011110000100000100001011122112221211122111112122221211212212122121111121221112222222111121112222111111111111111111111", "positions_angstrom": [[8.54, 8.676, 10.121], [10.096, 2.97, 6.098], [1.81, 9.546, 11.271], [10.276, 7.886, 8.221], [8.275, 9.634, 7.578], [0.673, 5.413, 7.34], [7.746, 3.822, 10.409], [6.567, 9.819, 5.433], [1.033, 5.951, 9.686], [6.548, 2.312, 12.237], [7.968, 6.648, 6.447], [6.844, 3.352, 14.734], [10.433, 0.871, 7.642], [6.603, 4.826, 8.439], [8.372, 7.496, 11.283], [10.237, 1.318, 6.088], [6.283, 4.935, 12.865], [4.503, 2.969, 13.751], [7.409, 1.113, 11.483], [1.197, 4.657, 10.621], [8.426, 7.992, 5.591], [10.784, 5.419, 18.066], [6.055, 3.402, 13.31], [3.906, 7.888, 7.997], [4.457, 6.936, 12.703], [9.047, 0.356, 5.463], [1.273, 0.52, 8.473], [5.052, 3.951, 6.617], [8.095, 9.594, 5.965], [8.754, 8.41, 8.53], [5.721, 5.75, 10.587], [5.781, 6.324, 12.112], [3.115, 2.503, 9.708], [2.573, 0.771, 5.934], [4.541, 2.48, 7.068], [5.128, 10.182, 6.098], [1.5, 8.006, 11.16], [0.739, 4.243, 13.573], [8.156, 10.588, 14.336], [9.52, 7.442, 12.388], [7.086, 5.202, 9.915], [6.946, 7.492, 12.087], [5.918, 6.076, 16.088], [2.631, 3.916, 10.376], [1.165, 5.242, 12.199], [2.347, 10.496, 7.369], [8.654, 1.609, 10.484], [4.578, 6.407, 7.848], [9.132, 3.118, 9.998], [10.494, 3.572, 10.781], [8.328, 6.17, 10.335], [6.328, 0.183, 10.716], [7.896, 7.128, 8.016], [5.435, 1.147, 6.78], [3.135, 2.264, 6.272], [9.962, 4.317, 7.06], [6.806, 9.844, 14.869], [4.354, 2.448, 8.675], [2.32, 7.533, 7.758], [6.473, 6.124, 6.09], [8.878, 5.3, 6.337], [1.109, 0.936, 5.253], [4.172, 8.675, 9.404], [0.96, 6.769, 8.233], [9.624, 3.639, 8.507], [4.681, 8.892, 6.983], [5.628, 5.337, 7.24], [1.78, 1.994, 8.958], [3.78, 10.468, 5.174], [1.119, 10.383, 12.549], [9.626, 4.296, 13.648], [1.302, 10.153, 9.828], [6.325, 5.735, 21.764], [7.58, 2.233, 23.345], [6.271, 5.738, 19.542], [3.748, 3.86, 18.426], [9.048, 5.737, 21.95], [6.326, 2.234, 21.763], [6.288, 0.484, 23.72], [0.972, 9.694, 14.458], [6.286, 7.49, 23.719], [1.129, 0.292, 16.123], [2.427, 9.618, 18.49], [8.212, 5.721, 18.97], [1.033, 3.986, 23.711], [10.164, 7.486, 22.238], [4.735, 9.548, 17.575], [7.441, 5.946, 15.581], [5.082, 4.199, 19.949], [3.635, 7.912, 18.375], [7.04, 2.382, 16.691], [7.582, 9.232, 23.345], [3.124, 10.26, 14.595], [3.8, 2.236, 21.959], [6.329, 9.231, 21.761], [10.163, 3.986, 22.237], [1.034, 0.485, 23.712], [2.83, 7.576, 16.478], [9.05, 9.235, 21.951], [2.373, 4.005, 19.905], [10.409, 2.331, 18.148], [4.912, 7.488, 22.249], [2.71, 3.992, 16.589], [8.73, 7.484, 23.768], [3.475, 3.986, 23.771], [2.308, 7.591, 19.885], [6.287, 3.988, 23.72], [7.614, 8.036, 17.738], [8.728, 3.986, 23.763], [2.325, 9.234, 23.345], [10.346, 3.96, 20.161], [1.033, 7.486, 23.712], [5.103, 7.319, 19.763], [8.395, 1.393, 15.292], [1.398, 5.761, 19.748], [5.518, 7.647, 15.978], [1.165, 2.321, 19.687], [1.076, 5.73, 21.755], [1.604, 7.88, 13.993], [2.326, 5.733, 23.344], [7.582, 5.736, 23.344], [8.755, 3.706, 16.498], [2.87, 1.986, 18.62], [7.413, 3.037, 18.526], [10.163, 0.486, 22.239], [3.798, 9.238, 21.959], [3.474, 0.486, 23.774], [3.799, 5.737, 21.958], [1.073, 2.234, 21.757], [8.729, 0.484, 23.766], [4.914, 0.486, 22.25], [10.78, 0.518, 20.133], [9.387, 7.273, 18.025], [0.919, 9.154, 19.67], [6.518, 9.288, 16.79], [4.915, 3.988, 22.248], [10.315, 7.348, 19.998], [1.576, 5.993, 16.469], [7.316, 0.531, 17.402], [1.075, 9.231, 21.757], [9.046, 2.235, 21.951], [2.327, 2.235, 23.343], [3.472, 7.486, 23.772], [9.138, 3.949, 18.448], [2.924, 5.828, 18.291], [8.11, 0.331, 12.734], [3.662, 1.48, 10.827], [8.369, 4.536, 14.9], [10.064, 9.174, 18.2], [9.699, 0.541, 17.07], [0.783, 7.089, 12.52], [3.876, 8.04, 14.425], [10.458, 7.16, 16.372], [4.649, 10.091, 10.46], [1.362, 5.215, 14.69], [3.014, 1.376, 12.956], [4.956, 2.598, 16.738], [3.383, 9.752, 11.77], [9.505, 9.735, 14.73], [3.175, 0.543, 16.953], [4.094, 3.748, 15.424], [1.491, 2.845, 13.429], [5.624, 5.461, 17.608], [4.742, 5.427, 15.168]]}, "run_times": ["melt and quench of 2 cells with the learned potential PET-MAD, 64 runs (164 atoms): 2,057 to 6,006 s each on 4 vCPUs (AMD EPYC, Intel Xeon).", "r²SCAN relaxation in VASP, 128 runs (164 atoms): 803 to 10,857 s each on 16 vCPUs (AMD EPYC, Intel Xeon).", "HSE06 single point in VASP, 4 runs (164 atoms): 1,574 to 2,315 s each on 16 vCPUs (AMD EPYC, Intel Xeon)."]}